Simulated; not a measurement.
{"material": "amorphous SiO₂/largely crystalline HfO₂ with an oxide layer of 75% Sm and 25% P", "family": "dipole layers between amorphous silica and largely crystalline hafnia", "design": {"dopant": "Sm", "codopant": "P", "share": 25}, "added_cations_1e14_per_cm2": {"P": 1.81, "Sm": 5.44}, "method": "Learned potentials made this structure. NEP89 quenched the two films, and PET-MAD relaxed them, and then, with every mass set to 25 u, melted the middle of the stack at 5000 K, held it at 3200 K for 4.5 ps, cooled it to 1400 K in 9 ps and then to 100 K, and relaxed it. r²SCAN in our DFT code at 500 eV (PAW, Γ point, dipole correction) then relaxed it for up to 12 steps, towards 0.12 eV/Å. Atoms tagged 0 stayed where the potentials put them, and those tagged 2 moved as one body. The undoped stacks' and crystalline oxides' values were calculated beforehand in our DFT code, with the same PAW files. A threshold shift is the vacuum step of a blank, which is the same stack with a layer of HfO₂, less this stack's. The learned potential is poor for open 4f shells, so it melted Y in place of Sm, and only the DFT relaxation tells the two apart. There Sm is trivalent, with its 4f electrons held in the core, so their levels are left out of the gap. In trials with P alone, no chain of bonds joined the silica to the hafnia in 3 of 16 cells. The shift of such a cell is that of two separate faces with the oxide between them, and not of a bonded gate stack.", "check_against_measurements": "This method missed its check: for six elements, differences between mean shifts were 0.32 V off, where 0.25 was allowed and predicting no change gives 0.44. That supports a large change's direction, and not its size. The other quantities are unchecked. No measured shift was compared for P. No measured shift was compared for Sm.", "limits": "There is no silicon channel, gate metal or fixed charge, and the layer was put at the interface by hand. The potentials have no explicit long-range electrostatics. PET-MAD's energies favour large dipoles more than r²SCAN's do, so it probably exaggerates differences between layers. The slab's free faces can set its gap. The melt's height is fixed by an assumed volume for each oxide, which the added thickness mostly repeats.", "note": "This is one small glass. Its step scatters from glass to glass by 0.6 to 1.2 V, depending on the layer, so only the mean of many is a prediction. A state's shares are as our DFT code divides it among the atoms, and another division would give other shares.", "caution": "Some of these results are doubtful; see the notes after them.", "zero_of_the_shifts": "The blank only adds HfO₂ to HfO₂, which should shift nothing, yet its vacuum step lies 0.26 ± 0.05 V from that of the stack with no layer, for an unknown cause. So the zero of these shifts is unsure by about that much, and those from the blank were mostly more negative than the measured ones.", "threshold_shift_of_all_cells_V": {"mean": -0.531, "standard_error": 0.08, "cells": 126, "mean_from_the_stack_with_no_layer": -0.278}, "r2SCAN": {"vacuum_step_hafnia_less_silica_eV": -1.828, "slab_gap_eV": 3.818, "highest_filled_state_shares": {"O": 0.95, "Si": 0.03, "Hf": 0.0, "Sm": 0.01, "P": 0.0}, "lowest_empty_state_shares": {"O": 0.5, "Si": 0.0, "Hf": 0.47, "Sm": 0.03, "P": 0.0}, "threshold_shift_V": 0.812, "largest_force_left_eV_per_angstrom": 0.067, "dopants": {"P": {"effective_coordination_number": 3.95, "oxygen_bond_angstrom": 1.539, "share_of_its_oxygens_on_Si": 0.25, "share_of_its_oxygens_on_Hf": 0.25}, "Sm": {"effective_coordination_number": 5.72, "oxygen_bond_angstrom": 2.342, "share_of_its_oxygens_on_Si": 0.33, "share_of_its_oxygens_on_Hf": 0.6}}, "Si_O_Si_bridges": 43, "oxygens_on_one_Si": 10, "O_O_bonds": 0}, "structure_from_the_learned_potentials": {"cell_angstrom": [10.5, 10.5, 30.0], "elements": "O Si O O O Si Si Si Si O O Si O O O O Si O O O O O O Si O Si O O O O O Si O O O O Si O O Si O O Si O Si Si O O O Si Si Si Si O Si Si O Si O O O Si Si O O O O O O O O O O Hf O O O Hf Hf Hf O O O Hf O O O O Hf Hf Hf Hf O Hf Hf O O O O O Hf Hf O O O Hf Hf Hf O O O O O O O Hf O O O O O O O Hf O O Hf Hf Hf O O Hf O O O O Hf O O O O O O Hf O Sm O O O Sm Sm Sm O O Sm O O O O O O Sm O O P P", "tags": "1001110111111100000110001101011101111010101110000101000111010000011100012222111221212111111121221122212122212222111211122112121221112211221122121111111111111111111111", "positions_angstrom": [[5.76, 8.802, 12.676], [4.524, 10.298, 5.997], [1.972, 4.996, 6.543], [3.134, 0.227, 9.552], [3.671, 5.187, 11.17], [7.342, 2.198, 13.411], [3.104, 3.962, 7.113], [9.64, 5.998, 12.137], [4.871, 9.403, 11.53], [0.966, 8.722, 10.434], [9.529, 3.67, 16.72], [1.836, 9.368, 11.655], [2.057, 0.563, 11.712], [7.481, 2.579, 10.127], [4.598, 0.019, 7.635], [3.506, 0.895, 5.333], [0.924, 6.164, 7.008], [7.426, 4.479, 6.39], [9.435, 8.549, 8.707], [1.408, 3.974, 10.512], [8.018, 1.269, 12.293], [1.912, 10.171, 6.938], [0.801, 6.593, 8.577], [9.848, 1.529, 6.341], [8.138, 6.119, 12.851], [8.201, 3.024, 16.106], [3.828, 8.836, 5.772], [10.045, 2.116, 10.713], [4.62, 3.964, 6.446], [3.404, 6.798, 13.427], [6.977, 5.139, 10.76], [0.007, 7.658, 9.598], [3.237, 8.404, 8.291], [8.379, 2.412, 14.623], [6.906, 3.629, 12.865], [5.556, 5.77, 12.986], [3.377, 1.113, 10.865], [7.57, 10.186, 7.59], [6.994, 4.154, 16.213], [2.565, 8.672, 6.817], [1.272, 9.223, 13.155], [9.697, 3.078, 6.748], [0.334, 3.273, 11.562], [5.289, 9.16, 9.948], [6.942, 5.157, 12.363], [2.15, 1.126, 6.216], [9.974, 0.565, 7.654], [9.91, 5.659, 6.624], [6.497, 2.114, 6.977], [2.973, 4.122, 10.14], [7.138, 0.727, 6.406], [8.549, 1.541, 10.764], [8.919, 4.444, 7.096], [8.658, 4.427, 8.714], [4.135, 9.626, 8.92], [7.341, 4.096, 9.594], [4.692, 0.548, 11.634], [3.942, 5.466, 12.733], [6.092, 4.233, 8.592], [0.238, 6.421, 13.182], [2.488, 2.455, 7.112], [8.942, 10.105, 8.472], [6.124, 3.7, 7.049], [1.508, 7.546, 6.334], [8.492, 1.073, 5.562], [9.688, 4.413, 11.778], [8.586, 0.157, 9.952], [9.703, 6.824, 10.727], [3.309, 4.565, 8.578], [6.03, 0.002, 5.461], [0.724, 1.404, 5.484], [3.591, 2.656, 10.527], [3.658, 2.691, 22.849], [5.408, 3.808, 23.13], [0.161, 5.218, 22.648], [5.401, 5.179, 24.599], [8.895, 3.953, 20.955], [7.166, 10.489, 20.532], [7.271, 5.22, 20.546], [7.161, 1.225, 24.239], [7.159, 10.468, 22.658], [10.366, 9.056, 18.822], [1.907, 10.429, 24.611], [6.477, 0.125, 17.53], [7.156, 7.942, 22.84], [3.447, 7.918, 15.961], [1.794, 9.352, 21.003], [9.228, 6.434, 20.499], [1.15, 9.065, 17.259], [3.639, 9.564, 20.139], [8.746, 7.842, 19.183], [3.681, 5.423, 20.021], [3.646, 5.219, 22.648], [0.271, 5.142, 20.553], [8.912, 3.807, 23.133], [8.905, 5.182, 24.6], [3.318, 1.011, 19.824], [5.38, 4.508, 20.866], [8.914, 10.429, 24.61], [5.409, 10.43, 24.613], [5.406, 9.06, 23.14], [4.352, 7.662, 17.726], [3.655, 10.467, 22.656], [8.92, 6.487, 17.633], [0.161, 2.692, 22.85], [3.652, 6.47, 24.234], [1.909, 3.809, 23.136], [0.01, 10.283, 20.502], [0.16, 10.47, 22.652], [0.154, 7.944, 22.843], [5.412, 2.372, 24.659], [1.901, 7.622, 24.663], [8.851, 1.108, 20.588], [5.485, 9.432, 21.029], [4.012, 7.348, 19.864], [3.66, 1.222, 24.239], [2.729, 8.944, 18.381], [7.717, 9.572, 18.693], [0.987, 10.312, 15.829], [1.911, 2.372, 24.667], [5.406, 7.62, 24.661], [6.324, 1.278, 19.188], [0.307, 3.839, 18.998], [7.153, 6.472, 24.229], [7.247, 4.169, 18.806], [7.151, 5.218, 22.644], [7.025, 5.832, 17.431], [8.906, 9.06, 23.136], [0.16, 1.221, 24.24], [5.103, 9.432, 18.284], [1.972, 3.873, 21.047], [2.07, 2.478, 19.594], [7.162, 2.693, 22.846], [8.902, 7.622, 24.66], [5.088, 1.446, 16.402], [0.688, 7.351, 16.475], [1.904, 9.06, 23.137], [3.654, 7.943, 22.849], [3.302, 3.713, 18.701], [4.917, 5.621, 18.195], [1.905, 5.18, 24.61], [8.91, 2.372, 24.666], [8.816, 9.093, 20.978], [0.154, 6.474, 24.233], [1.656, 6.014, 19.445], [5.192, 3.326, 17.699], [3.372, 4.187, 13.597], [3.837, 0.27, 14.453], [6.016, 9.959, 15.466], [0.453, 5.282, 17.194], [8.976, 2.596, 19.003], [5.149, 7.838, 14.48], [6.072, 7.298, 16.478], [4.24, 4.224, 15.927], [1.578, 7.396, 14.44], [5.96, 1.542, 14.028], [0.533, 1.225, 19.219], [3.344, 8.778, 11.546], [2.396, 2.632, 15.345], [7.838, 1.753, 17.092], [1.916, 5.102, 15.493], [1.628, 0.964, 14.079], [0.88, 2.661, 12.918], [6.951, 6.831, 19.33], [5.15, 0.684, 15.032], [2.966, 4.013, 15.135]]}, "structure_after_r2SCAN": {"cell_angstrom": [10.5, 10.5, 30.0], "elements": "O Si O O O Si Si Si Si O O Si O O O O Si O O O O O O Si O Si O O O O O Si O O O O Si O O Si O O Si O Si Si O O O Si Si Si Si O Si Si O Si O O O Si Si O O O O O O O O O O Hf O O O Hf Hf Hf O O O Hf O O O O Hf Hf Hf Hf O Hf Hf O O O O O Hf Hf O O O Hf Hf Hf O O O O O O O Hf O O O O O O O Hf O O Hf Hf Hf O O Hf O O O O Hf O O O O O O Hf O Sm O O O Sm Sm Sm O O Sm O O O O O O Sm O O P P", "tags": "1001110111111100000110001101011101111010101110000101000111010000011100012222111221212111111121221122212122212222111211122112121221112211221122121111111111111111111111", "positions_angstrom": [[5.835, 8.894, 12.644], [4.524, 10.298, 5.997], [1.972, 4.996, 6.543], [3.147, 0.246, 9.537], [3.666, 5.236, 11.147], [7.401, 2.23, 13.419], [3.104, 3.962, 7.113], [9.657, 6.046, 12.159], [4.893, 9.465, 11.529], [1.017, 8.755, 10.372], [9.663, 3.602, 16.746], [1.839, 9.437, 11.604], [2.069, 0.629, 11.663], [7.485, 2.585, 10.137], [4.598, 0.019, 7.635], [3.506, 0.895, 5.333], [0.924, 6.164, 7.008], [7.426, 4.479, 6.39], [9.435, 8.549, 8.707], [1.404, 4.025, 10.489], [8.048, 1.28, 12.3], [1.912, 10.171, 6.938], [0.801, 6.593, 8.577], [9.848, 1.529, 6.341], [8.142, 6.168, 12.845], [8.306, 3.063, 16.092], [3.828, 8.836, 5.772], [10.054, 2.156, 10.734], [4.62, 3.964, 6.446], [3.448, 6.819, 13.417], [7.006, 5.156, 10.742], [0.028, 7.68, 9.588], [3.237, 8.404, 8.291], [8.478, 2.474, 14.597], [6.955, 3.655, 12.866], [5.589, 5.784, 12.935], [3.399, 1.158, 10.829], [7.57, 10.186, 7.59], [7.149, 4.233, 16.222], [2.565, 8.672, 6.817], [1.206, 9.306, 13.072], [9.697, 3.078, 6.748], [0.339, 3.338, 11.549], [5.282, 9.168, 9.952], [6.982, 5.171, 12.34], [2.15, 1.126, 6.216], [9.974, 0.565, 7.654], [9.91, 5.659, 6.624], [6.497, 2.114, 6.977], [2.97, 4.158, 10.131], [7.138, 0.727, 6.406], [8.566, 1.557, 10.767], [8.919, 4.444, 7.096], [8.658, 4.427, 8.714], [4.135, 9.626, 8.92], [7.344, 4.095, 9.586], [4.713, 0.609, 11.605], [3.973, 5.496, 12.703], [6.092, 4.233, 8.592], [0.227, 6.44, 13.243], [2.488, 2.455, 7.112], [8.942, 10.105, 8.472], [6.124, 3.7, 7.049], [1.508, 7.546, 6.334], [8.492, 1.073, 5.562], [9.688, 4.469, 11.768], [8.611, 0.175, 9.952], [9.753, 6.883, 10.762], [3.309, 4.565, 8.578], [6.03, 0.002, 5.461], [0.724, 1.404, 5.484], [3.601, 2.704, 10.514], [3.743, 2.694, 22.913], [5.493, 3.811, 23.194], [0.246, 5.221, 22.713], [5.486, 5.182, 24.663], [8.961, 3.946, 21.028], [7.273, 10.457, 20.575], [7.356, 5.228, 20.601], [7.246, 1.228, 24.304], [7.244, 10.471, 22.722], [10.474, 9.023, 18.917], [1.992, 10.432, 24.676], [6.608, 0.097, 17.545], [7.241, 7.945, 22.905], [3.588, 7.947, 16.009], [1.905, 9.371, 21.069], [9.323, 6.405, 20.542], [1.239, 9.125, 17.353], [3.744, 9.608, 20.195], [8.854, 7.82, 19.233], [3.771, 5.468, 20.016], [3.732, 5.222, 22.713], [0.348, 5.11, 20.624], [8.997, 3.81, 23.197], [8.99, 5.184, 24.664], [3.476, 1.073, 19.857], [5.448, 4.533, 20.887], [8.999, 10.432, 24.674], [5.494, 10.432, 24.677], [5.491, 9.062, 23.204], [4.465, 7.72, 17.764], [3.74, 10.47, 22.72], [9.014, 6.486, 17.672], [0.246, 2.695, 22.915], [3.737, 6.473, 24.298], [1.994, 3.812, 23.201], [0.108, 10.256, 20.574], [0.245, 10.472, 22.716], [0.24, 7.946, 22.908], [5.497, 2.375, 24.724], [1.986, 7.625, 24.728], [8.961, 1.057, 20.697], [5.58, 9.438, 21.092], [4.069, 7.395, 19.898], [3.745, 1.225, 24.304], [2.856, 9.038, 18.414], [7.858, 9.568, 18.704], [1.043, 10.252, 15.824], [1.996, 2.374, 24.731], [5.491, 7.622, 24.726], [6.514, 1.278, 19.217], [0.393, 3.798, 19.097], [7.238, 6.475, 24.293], [7.317, 4.206, 18.85], [7.236, 5.221, 22.709], [7.128, 5.865, 17.483], [8.992, 9.063, 23.2], [0.246, 1.223, 24.304], [5.231, 9.481, 18.374], [2.067, 3.851, 21.112], [2.164, 2.491, 19.638], [7.248, 2.696, 22.91], [8.987, 7.624, 24.725], [5.118, 1.39, 16.436], [0.824, 7.4, 16.606], [1.989, 9.063, 23.201], [3.739, 7.945, 22.914], [3.285, 3.772, 18.667], [4.972, 5.661, 18.238], [1.99, 5.183, 24.675], [8.995, 2.375, 24.731], [8.893, 9.054, 21.036], [0.239, 6.476, 24.298], [1.722, 6.015, 19.525], [5.29, 3.293, 17.75], [3.47, 4.192, 13.571], [3.957, 0.225, 14.452], [6.169, 9.977, 15.476], [0.648, 5.248, 17.25], [9.018, 2.535, 19.028], [5.304, 7.811, 14.466], [6.215, 7.381, 16.589], [4.425, 4.281, 15.873], [1.608, 7.546, 14.462], [6.039, 1.584, 14.085], [0.671, 1.166, 19.28], [3.358, 8.857, 11.604], [2.544, 2.695, 15.392], [7.839, 1.794, 17.037], [2.093, 5.164, 15.48], [1.681, 1.03, 14.069], [0.924, 2.783, 12.91], [7.042, 6.847, 19.397], [5.249, 0.67, 15.056], [3.124, 4.066, 15.124]]}, "notes_on_the_results": {"known_limit": "Where our DFT code holds a lanthanide's 4f shell in the core, it uses pslibrary's PAW files with an added f projector. That projector was set by agreement with VASP, so a repeat in VASP isn't wholly independent. "}, "run_times": ["melt and quench of 2 cells with the learned potential PET-MAD, 64 runs (166 atoms): 2,978 to 6,451 s each on 4 vCPUs (AMD EPYC, Intel Xeon).", "r²SCAN relaxation in our DFT code, 128 runs (166 atoms): 169 to 1,270 s each on 16 vCPUs (AMD EPYC, Intel Xeon).", "HSE06 single point in our DFT code, 3 runs (166 atoms): 434 to 578 s each on 16 vCPUs (AMD EPYC)."]}